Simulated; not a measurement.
{"formula": "YNiSi3", "space_group": "Cmmm", "property": "relaxed structure and ground state", "method": {"name": "vdW-DF-cx", "program": "VASP 6.6.1", "in_general": "The crystal is relaxed with density functional theory in VASP, a plane-wave PAW code, using vdW-DF-cx, a nonlocal van der Waals functional, with spin. DFT starts from a learned potential's guess (PET-MAD or PET-OMat) where that lies near the starting structure, and from the starting structure too where the guess goes far. A few collinear magnetic orders are tried wherever a moment survives, and the relaxation keeps the starting symmetry unless such an order lowers it. All this is at 0 K, for perfectly ordered crystals, without zero-point energy, spin–orbit coupling or a Hubbard U. VASP gives the energies, forces and stresses, and our own optimiser moves the atoms and the cell, with the stress corrected for the finite cutoff."}, "values": {"volume_Å3_per_atom": 16.09, "density_g_per_cm3": 4.79, "formation_energy_eV_per_atom": -0.758, "band_gap_eV": 0.0, "magnetic_order": "none"}, "structure": {"cell": {"a": 3.916, "b": 20.927, "c": 3.927}, "sites": [["Y", "4i", 0, 0.1691, 0], ["Ni", "4j", 0, 0.3897, 0.5], ["Si", "4i", 0, 0.4438, 0], ["Si", "4j", 0, 0.0563, 0.5], ["Si", "4j", 0, 0.2822, 0.5]], "relaxed_in": "vdW-DF-cx", "starting_structure": "a calculated one from the Materials Project", "before_relaxation": {"space_group": "Cmmm", "cell": {"a": 3.916, "b": 20.938, "c": 3.96}, "sites": [["Y", "4i", 0, 0.1688, 0], ["Ni", "4j", 0, 0.3902, 0.5], ["Si", "4i", 0, 0.4438, 0], ["Si", "4j", 0, 0.0562, 0.5], ["Si", "4j", 0, 0.2825, 0.5]]}}, "notes_on_the_results": {"notes": ["Relaxed YNiSi₃: space group Cmmm, 10 atoms in the primitive cell, 16.09 Å³ per atom, 4.79 g/cm³", "Neighbours: Y has 10 Si (4 at 2.95, 4 at 3.07 and 2 at 3.08 Å) and 4 Ni at 3.03 Å. Ni has 5 Si (1 at 2.25, 2 at 2.26 and 2 at 2.27 Å) and 4 Y at 3.03 Å. Si1 has 2 Ni at 2.27 Å, 1 Si at 2.35 Å and 2 Y at 3.07 Å [4 more Si at 2.77 Å]. Si2 has 2 Ni at 2.26 Å, 1 Si at 2.36 Å and 2 Y at 3.07 Å [4 more Si at 2.77 Å]. Si3 has 1 Ni at 2.25 Å, 2 Si at 2.38 Å and 6 Y (4 at 2.95 and 2 at 3.08 Å). The shortest Y–Y distance is 3.91 Å and Ni–Ni 3.92 Å.", "Formation energy: −0.758 eV per atom, from hcp Y (space group P6_3/mmc), ferromagnetic fcc Ni (space group Fm-3m) and Si (space group Fd-3m).", "Magnetism: no moments. No lower state came from starting with parallel spins.", "Band gap (vdW-DF-cx): none, so it is a metal. The density of states at the Fermi level, averaged over about 0.1 eV, is 0.23 per eV per atom."]}, "run_times": {"this_calculation": ["VASP, vdW-DF-cx single point, 5 runs (10 atoms): from 65 s (160 k-points, light settings) to 5.2 min (160 k-points, spin-polarised, light settings) on 16 vCPUs (AMD EPYC), summing to 14 min.", "The learned potential PET-OMat, finite-difference Hessian to precondition DFT's relaxation, 2 runs (10 atoms): 8 to 9 s each on 4 vCPUs (AMD EPYC).", "VASP, vdW-DF-cx relaxation, 2 runs (10 atoms): 5.4 min (160 k-points, 5 steps) and 11 min (280 k-points, 6 steps) on 16 vCPUs (AMD EPYC).", "VASP, vdW-DF-cx single point with band energies (10 atoms, 280 k-points, bands at 150 k-points): 3.7 min on 16 vCPUs (AMD EPYC).", "Together these used 9.2 vCPU-hours."]}}